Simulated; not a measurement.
{"material": "amorphous Hf₆₇Y₁₉Zr₁₄ oxynitride with 47% N", "family": "amorphous high-κ oxides", "design": {"base": "Hf", "second": "Zr", "second_percent": 14, "third": "Y", "third_percent": 19, "fourth": null, "fourth_percent": 0, "nitrogen": 47}, "nominal_atomic_percent": {"Hf": 26.35, "N": 28.51, "O": 32.15, "Y": 7.47, "Zr": 5.51}, "method": "One cell of this glass, which learned potentials quenched from the melt and DFT then relaxed. One cell's values scatter about the glass's. Springs kept the hot anions from pairing. So fast a quench leaves more disorder than a real glass has, and the composition may really crystallise or unmix. VASP then calculated the cells in r²SCAN+rVV10 at one k-point, without spin. A cell counts as relaxed if no force is over 0.15 eV/Å. A learned potential proposes how the ions follow a strain or a field, and directions in which it slides are pinned. That can leave one cell's modulus a fifth too high. The moduli are Voigt's averages, an upper bound. Neighbours are counted within 1.32 times the cation's usual distance to its three nearest anions, and their means are over the cations. The mean bond length averages each kind of bond's median. The formation energy is from the elements' crystals and molecules, whose runs had their own cutoff and k-meshes, with no correction. The electrons' responses are plain r²SCAN's. The spectrum is of independent electrons on a finer mesh, with the empty bands raised by HSE06's shift. Tauc's line is fitted where α is 30,000 to 200,000 per cm, and no gap is given where it ends well below the cells' lowest transitions. The index is at 633 nm, from ε∞ in a finite field, with that spectrum's dispersion.", "check_against_measurements": {"summary": "Against measurements on dense films and bulk glasses of oxides and oxynitrides, this method's mean error, and its root-mean-square error in a change, were: density 1% low and 5% (45 cases); Young's modulus 18% low and 21% (29 cases); index 1% high and 3% (34 cases); dielectric constant κ 3% low and 37% (76 cases); Tauc gap 13% low and 23% (31 cases, and 1 with no value). Over amorphous materials of all sorts, they were 1% high and 2% for 50 bond lengths, and 1% high and 13% for 53 coordination numbers. No formation energy or thermal conductivity was compared.", "properties": {"density": {"bar": "met", "least_change_taken_as_resolved": "12%"}, "Young's modulus": {"bar": "missed, with an error in a change of 21% (23% among films), against a bar of 11% and 64% for predicting no change", "least_change_taken_as_resolved": "26%"}, "refractive index": {"bar": "missed, with an error in a change of 4.1% among films, against a bar of 3.5% and 19% for predicting no change", "least_change_taken_as_resolved": "7%"}, "dielectric constant κ": {"bar": "missed, with an error in a change of 37% (45% among films), against a bar of 15% and 90% for predicting no change", "least_change_taken_as_resolved": "57%"}, "Tauc gap": {"bar": "missed, with an error in a change of 23%, against a bar of 9% and 39% for predicting no change", "least_change_taken_as_resolved": "26%"}, "mean bond length": {"bar": "missed, with an error in a change of 2.7% among films, against a bar of 2% and 22% for predicting no change", "least_change_taken_as_resolved": "4%"}, "mean coordination number": {"bar": "missed, with an error in a change of 13% (15% among films), against a bar of 10% and 69% for predicting no change", "least_change_taken_as_resolved": "17%"}}}, "atoms_in_the_cell": {"Hf": 27, "N": 30, "O": 33, "Y": 8, "Zr": 6}, "density_g_per_cm3": 8.513, "youngs_modulus_gpa": 161.436, "mean_coordination": 5.878, "mean_bond_length_angstrom": 2.174, "formation_energy_ev_per_atom": -2.768, "static_dielectric_constant": 26.096, "refractive_index": 2.459, "tauc_gap_ev": 3.294, "bulk_modulus_gpa": 153.981, "shear_modulus_gpa": 60.907, "electronic_dielectric_constant": 5.668, "hse06_gap_between_levels_at_gamma_ev": 3.382, "failures": [], "structure_from_the_learned_potential": {"cubic_cell_side_angstrom": 11.104, "positions_angstrom": {"Hf": [[9.708, 6.575, 10.857], [4.829, 10.871, 1.632], [6.2, 6.104, 3.257], [8.251, 0.289, 1.694], [0.727, 1.953, 8.082], [10.281, 10.038, 9.254], [6.621, 9.279, 7.336], [1.422, 7.729, 9.613], [0.473, 3.279, 5.133], [7.041, 0.58, 4.913], [3.026, 6.854, 6.332], [9.628, 7.983, 7.039], [6.192, 3.133, 2.166], [5.854, 3.717, 5.425], [8.446, 2.614, 7.036], [3.318, 3.79, 7.692], [1.57, 4.148, 0.058], [5.945, 6.213, 7.311], [4.002, 2.225, 10.69], [7.483, 0.501, 9.557], [10.456, 0.245, 5.222], [1.649, 9.926, 3.761], [4.989, 1.109, 7.661], [4.246, 9.426, 9.992], [0.975, 1.937, 2.401], [9.678, 2.642, 10.852], [9.192, 3.347, 3.145]], "N": [[4.284, 5.24, 6.515], [10.339, 4.737, 4.238], [0.888, 10.989, 2.048], [3.685, 0.031, 10.838], [4.42, 2.571, 6.393], [3.664, 10.326, 3.223], [8.742, 0.182, 3.984], [10.699, 9.311, 4.032], [10.386, 7.71, 8.919], [2.174, 2.278, 0.66], [5.045, 9.031, 0.731], [4.148, 10.853, 6.384], [2.778, 5.401, 1.266], [7.047, 0.984, 7.044], [8.101, 2.378, 1.545], [0.18, 3.086, 9.654], [0.469, 9.193, 10.779], [10.331, 1.854, 6.64], [7.992, 3.211, 5.05], [8.832, 9.4, 1.786], [1.452, 3.646, 7.001], [4.97, 7.973, 6.91], [1.468, 0.256, 5.308], [5.154, 4.326, 3.528], [6.926, 9.669, 5.395], [10.586, 1.989, 3.859], [3.23, 4.148, 9.834], [0.806, 11.084, 8.598], [9.495, 0.498, 10.677], [2.082, 2.908, 3.863]], "O": [[10.817, 3.34, 1.407], [8.253, 9.957, 8.646], [5.554, 3.92, 0.322], [1.9, 6.027, 4.868], [6.751, 5.759, 5.32], [6.896, 10.855, 0.238], [1.966, 6.514, 7.964], [10.209, 9.859, 6.826], [5.743, 1.916, 4.069], [6.535, 10.813, 2.762], [4.321, 7.075, 3.807], [8.961, 4.715, 10.561], [5.665, 10.345, 8.859], [0.595, 5.895, 10.32], [10.711, 6.473, 6.363], [3.264, 7.503, 10.605], [10.337, 7.019, 1.583], [5.686, 5.888, 9.306], [7.676, 7.497, 7.432], [5.566, 6.522, 1.329], [7.947, 7.462, 10.791], [5.793, 1.898, 9.54], [1.507, 8.147, 2.624], [8.351, 2.405, 9.195], [9.309, 4.508, 7.307], [2.427, 8.738, 5.538], [8.974, 7.347, 4.904], [7.669, 4.819, 2.674], [3.142, 1.78, 8.623], [6.721, 4.091, 7.448], [4.866, 1.791, 1.459], [2.675, 9.083, 8.648], [6.906, 8.017, 3.073]], "Y": [[0.067, 6.925, 4.029], [0.125, 5.173, 8.158], [4.816, 9.057, 4.775], [1.488, 0.226, 10.893], [3.563, 1.339, 4.677], [3.487, 7.751, 1.821], [6.956, 4.085, 9.679], [3.053, 4.882, 3.423]], "Zr": [[8.839, 5.325, 5.522], [10.865, 9.113, 1.637], [4.325, 5.601, 10.928], [8.516, 9.131, 3.905], [6.994, 8.464, 1.057], [2.281, 10.273, 6.954]]}}, "structure_relaxed_by_dft": {"cubic_cell_side_angstrom": 11.108, "positions_angstrom": {"Hf": [[9.711, 6.582, 10.838], [4.854, 10.88, 1.633], [6.22, 6.106, 3.294], [8.264, 0.28, 1.672], [0.764, 1.972, 8.094], [10.287, 10.04, 9.229], [6.627, 9.309, 7.326], [1.453, 7.708, 9.62], [0.472, 3.307, 5.142], [7.061, 0.628, 4.903], [3.028, 6.851, 6.306], [9.622, 7.994, 7.027], [6.187, 3.124, 2.179], [5.856, 3.721, 5.438], [8.458, 2.604, 7.044], [3.326, 3.826, 7.708], [1.57, 4.161, 0.078], [5.96, 6.222, 7.31], [4.002, 2.23, 10.716], [7.475, 0.483, 9.57], [10.461, 0.254, 5.233], [1.653, 9.905, 3.771], [4.985, 1.121, 7.686], [4.252, 9.424, 9.984], [0.98, 1.922, 2.409], [9.669, 2.649, 10.817], [9.247, 3.369, 3.048]], "N": [[4.296, 5.249, 6.498], [10.344, 4.744, 4.21], [0.873, 10.977, 2.051], [3.701, 0.033, 10.827], [4.419, 2.583, 6.408], [3.678, 10.304, 3.219], [8.767, 0.177, 3.991], [10.7, 9.286, 4.068], [10.388, 7.705, 8.909], [2.144, 2.256, 0.648], [5.041, 9.031, 0.736], [4.148, 10.852, 6.412], [2.785, 5.407, 1.283], [7.043, 0.973, 7.063], [8.103, 2.382, 1.511], [0.182, 3.098, 9.654], [0.458, 9.191, 10.767], [10.365, 1.868, 6.641], [7.973, 3.167, 5.069], [8.824, 9.388, 1.789], [1.459, 3.676, 7.012], [4.982, 7.99, 6.911], [1.48, 0.253, 5.294], [5.171, 4.333, 3.525], [6.938, 9.701, 5.385], [10.586, 2.012, 3.862], [3.229, 4.149, 9.876], [0.82, 11.091, 8.597], [9.474, 0.491, 10.673], [2.083, 2.899, 3.872]], "O": [[10.801, 3.332, 1.408], [8.26, 9.97, 8.639], [5.555, 3.916, 0.337], [1.872, 6.006, 4.87], [6.752, 5.748, 5.329], [6.875, 10.861, 0.259], [1.965, 6.517, 7.952], [10.241, 9.871, 6.855], [5.722, 1.925, 4.072], [6.551, 10.873, 2.779], [4.316, 7.054, 3.835], [8.979, 4.719, 10.517], [5.678, 10.341, 8.882], [0.601, 5.89, 10.332], [10.682, 6.463, 6.349], [3.27, 7.504, 10.623], [10.325, 7.008, 1.575], [5.66, 5.875, 9.298], [7.675, 7.518, 7.425], [5.603, 6.533, 1.342], [7.939, 7.446, 10.773], [5.77, 1.899, 9.552], [1.503, 8.151, 2.608], [8.333, 2.397, 9.203], [9.318, 4.492, 7.288], [2.429, 8.735, 5.535], [8.944, 7.333, 4.886], [7.687, 4.818, 2.714], [3.114, 1.803, 8.622], [6.733, 4.1, 7.46], [4.843, 1.799, 1.47], [2.673, 9.086, 8.666], [6.86, 8.044, 3.097]], "Y": [[0.055, 6.923, 4.001], [0.096, 5.196, 8.164], [4.842, 9.05, 4.769], [1.504, 0.213, 10.884], [3.56, 1.343, 4.697], [3.493, 7.744, 1.84], [6.946, 4.078, 9.685], [3.066, 4.878, 3.446]], "Zr": [[8.852, 5.322, 5.499], [10.876, 9.114, 1.622], [4.347, 5.605, 10.954], [8.506, 9.136, 3.909], [6.978, 8.422, 1.059], [2.271, 10.276, 6.952]]}}, "run_times": ["melt and quench on the learned potential PET-MAD-S 1.6 (with VASP's single points, to correct its pressure), 6 runs (99 to 104 atoms): 5,415 to 11,522 s each on 4 vCPUs (AMD EPYC).", "r²SCAN+rVV10 relaxation in VASP, 6 runs (99 to 104 atoms): 284 to 836 s each on 16 vCPUs (AMD EPYC, Intel Xeon).", "r²SCAN response to a field in VASP, 4 runs (99 to 104 atoms): 2,170 to 4,994 s each on 16 vCPUs (AMD EPYC).", "r²SCAN+rVV10 force constants in VASP, 4 runs (99 to 104 atoms): 418 to 978 s each on 16 vCPUs (AMD EPYC, Intel Xeon).", "r²SCAN+rVV10 elastic constants in VASP, 6 runs (99 to 104 atoms): 851 to 1,428 s each on 16 vCPUs (AMD EPYC, Intel Xeon).", "HSE06 levels in VASP, 4 runs (99 to 104 atoms): 345 to 526 s each on 16 vCPUs (AMD EPYC).", "r²SCAN optical spectrum in VASP, 4 runs (99 to 104 atoms): 1,029 to 1,290 s each on 16 vCPUs (AMD EPYC)."]}